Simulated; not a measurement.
{"formula": "Ga2S3", "space_group": "Cc", "property": "relaxed structure and ground state", "method": {"name": "PBE+D3", "program": "dft", "in_general": "The crystal is relaxed with density functional theory in a plane-wave PAW code, using PBE+D3, with spin. That is PBE, a GGA functional, with the D3(BJ) correction for dispersion forces. DFT starts from a learned potential's guess (PET-MAD or PET-OMat) where that lies near the starting structure, and from the starting structure too where the guess goes far. A few collinear magnetic orders are tried wherever a moment survives, and the relaxation keeps the starting symmetry unless such an order lowers it. All this is at 0 K, for perfectly ordered crystals, without zero-point energy, spin–orbit coupling or a Hubbard U."}, "structure": {"cell": {"a": 11.095, "b": 6.392, "c": 7.03, "beta": 121.01}, "sites": [["Ga", "4a", 0, 0.0682, 0], ["Ga", "4a", 0.1587, 0.4027, 0.4918], ["S", "4a", 0.0231, 0.4186, 0.1069], ["S", "4a", 0.2078, 0.0837, 0.6345], ["S", "4a", 0.3617, 0.4011, 0.1138]], "relaxed_in": "PBE+D3", "starting_structure": "a measured one from the Crystallography Open Database", "before_relaxation": {"space_group": "Cc", "cell": {"a": 11.107, "b": 6.395, "c": 7.021, "beta": 121.17}, "sites": [["Ga", "4a", 0, 0.0679, 0], ["Ga", "4a", 0.1581, 0.4023, 0.4905], ["S", "4a", 0.0262, 0.416, 0.1072], ["S", "4a", 0.2053, 0.0861, 0.6318], ["S", "4a", 0.3625, 0.4075, 0.1157]]}}, "values": {"volume_Å3_per_atom": 21.37, "density_g_per_cm3": 3.66, "formation_energy_eV_per_atom": -0.705, "band_gap_eV": 1.78, "least_direct_gap_eV": 1.78, "magnetic_order": "none"}, "measured": ["Measured at 294 K: a = 11.107 Å, b = 6.395 Å, c = 7.021 Å and β = 121.17° (Zeitschrift für Kristallographie - New Crystal Structures 216, 327, 2001; COD 8101056). The relaxed volume is 0.1% larger. In the measured cell, the relaxed fractional coordinates put every atom within 0.05 Å of its measured place."], "notes_on_the_results": {"notes": ["Relaxed Ga₂S₃: space group Cc, 10 atoms in the primitive cell, 21.37 Å³ per atom, 3.66 g/cm³", "Neighbours: Ga1 has 4 S at 2.22 to 2.34 Å [GaS₄ tetrahedron, angles 101 to 117°]. Ga2 has 4 S (1 at 2.21, 2 at 2.32 and 1 at 2.34 Å) [GaS₄ tetrahedron, angles 104 to 115°]. S1 has 3 Ga (1 at 2.32, 1 at 2.33 and 1 at 2.34 Å). S2 has 2 Ga at 2.21 and 2.22 Å (105° apart). S3 has 3 Ga (2 at 2.32 and 1 at 2.34 Å). The shortest Ga–Ga distance is 3.50 Å.", "Formation energy: −0.705 eV per atom, from α-Ga (space group Cmce) and orthorhombic S₈ (space group Fddd).", "Magnetism: no moments survive from a start with parallel spins.", "Band gap (PBE+D3): 1.78 eV, direct, at Γ."]}, "run_times": {"this_calculation": ["PBE+D3 single point, 2 runs (10 atoms): 20 s (48 k-points, spin-polarised) and 36 s (200 k-points) on 4 vCPUs (Intel Xeon).", "PBE+D3 relaxation (10 atoms, 48 k-points, 6 steps): 24 s on 4 vCPUs (Intel Xeon).", "PBE+D3 single point with band energies, 2 runs (10 atoms, 48 k-points): 5 s (bands at 5 k-points) and 14 s (bands at 108 k-points) on 4 vCPUs (Intel Xeon).", "s-dftd3, D3 dispersion energies at several volumes (10 atoms): 1 s on 4 vCPUs (AMD EPYC).", "Together these used 6.7 vCPU-minutes."]}}